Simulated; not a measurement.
{"formula": "RbNa2Pa2O7", "space_group": "I4/mmm", "property": "relaxed structure and formation energy", "method": {"name": "r²SCAN", "program": "dft", "known_error": "On compounds of Pa to Cm in our tests, with or without rVV10, it missed over 50 measured formation enthalpies by 0.07 to 0.08 eV per atom and 147 volumes by 2.2% on average. Its competing phases and elements may have used any of our builds. Put on one zero, their energies agreed within 0.13 meV per atom in nine of ten, but about one magnetic run in fifty ended in another state."}, "notes": ["A learned potential took the relaxation's first steps, and DFT finished it. No distortion of lower symmetry was looked for, except any that an order of spins or orbitals brings, so the crystal may be unstable against one.", "The values with spin–orbit coupling rest on a further run, with no atom moved and the spins started along c. All the others leave it out. With Pa to Cm we haven't tested the coupling's effect on the formation energy against measurement, and it can differ much between functionals and between programs.", "The hull is built from a list of measured and predicted phases of these elements, in the same method. Most of those were relaxed by a learned potential and then loosely by DFT, which in a few left the potential's cell as it was.", "In our tests the cohesive energies of Th to Cm missed by up to 1 eV per atom.", "The states at the Fermi level are averaged over about 0.1 eV.", "A label such as O1 counts that element's sites, in the structure's order.", "The formation energy is relative to bcc Rb, bcc Na, tetragonal Pa and O₂ molecules.", "Our list of phases has no other structure of this formula, so none was compared.", "Few compounds of Pa have been made, so a missing competing phase is likelier than usual.", "Protactinium has no stable isotope, so this crystal is radioactive.", "Without a U, r²SCAN can turn an insulating oxide or halide with moments into a metal.", "r²SCAN can give a metal moments that are too large, or that the real one lacks, and can choose the wrong order."], "caution": "Some of these results are doubtful; see the notes after them.", "values": {"formation_energy_eV_per_atom": -2.908, "energy_above_hull_meV_per_atom": 94, "cohesive_energy_eV_per_atom": 5.87, "band_gap_eV": 0.0, "states_at_fermi_level_per_eV_per_atom": 0.45, "unenhanced_sommerfeld_coefficient_mJ_per_K2_per_mol_of_atoms": 1.05, "density_g_per_cm3": 6.14, "volume_Å3_per_atom": 15.9, "magnetic_order": "ferromagnetic", "kind_of_order_is_decided_in_this_method": false, "net_moment_μB_per_formula_unit": 0.78, "formation_energy_with_spin_orbit_eV_per_atom": -2.955, "band_gap_with_spin_orbit_eV": 0.0, "dimensions_of_bonding": 3, "is_polar": false, "nearest_neighbours_Å": {"Pa–O": 2.03, "Na–O": 2.31, "Rb–O": 3.09}, "neighbours": {"Rb": "12 O (8 at 3.09 and 4 at 3.11 Å) [RbO₁₂ cuboctahedron]", "Na": "6 O (4 at 2.31 and 2 at 2.77 Å)", "Pa": "6 O (1 at 2.03, 1 at 2.19 and 4 at 2.20 Å) [PaO₆ octahedron]", "O1": "2 Pa at 2.19 Å (180° apart) and 4 Rb at 3.11 Å", "O2": "1 Pa at 2.03 Å and 4 Na at 2.31 Å", "O3": "2 Pa at 2.20 Å (180° apart), 1 Na at 2.77 Å and 2 Rb at 3.09 Å"}, "shortest_distances_of_other_pairs_Å": {"Na–Na": 3.11, "Na–Pa": 3.53, "Rb–Pa": 3.8}, "lowest_mixture_of_other_formulas": [{"formula": "Na3PaO4", "space_group": "Fmmm", "share_of_atoms": 0.417, "formation_energy_eV_per_atom": -2.733, "structure_is_by_analogy": true}, {"formula": "RbPaO3", "space_group": "Pm-3m", "share_of_atoms": 0.417, "formation_energy_eV_per_atom": -3.357, "structure_is_from": "the Materials Project"}, {"formula": "NaPa3O8", "space_group": "C2/m", "share_of_atoms": 0.125, "formation_energy_eV_per_atom": -3.708, "structure_is_from": "our own calculations"}, {"formula": "O2", "space_group": "C2/m", "share_of_atoms": 0.042, "formation_energy_eV_per_atom": -0.028, "structure_is_from": "the Materials Project"}], "energy_above_that_mixture_meV_per_atom": 94}, "structure": {"cell": {"a": 4.391, "c": 19.788}, "sites": [["Rb", "2a", 0, 0, 0], ["Na", "4d", 0, 0.5, 0.25], ["Pa", "4e", 0, 0, 0.3894], ["O", "2b", 0, 0, 0.5], ["O", "4e", 0, 0, 0.2868], ["O", "8g", 0, 0.5, 0.1102]], "relaxed_in": "r²SCAN", "before_relaxation": {"source": "a calculated one from the Alexandria database", "space_group": "I4/mmm", "cell": {"a": 4.414, "c": 20.149}, "sites": [["Rb", "2a", 0, 0, 0], ["Na", "4d", 0, 0.5, 0.25], ["Pa", "4e", 0, 0, 0.3908], ["O", "2b", 0, 0, 0.5], ["O", "4e", 0, 0, 0.2893], ["O", "8g", 0, 0.5, 0.1085]]}}, "notes_on_the_results": {"notes": ["Through its 6 O, Na shares edges with 4 Na and 4 Pa, and corners with 4 Na (Na–O–Na 143°). Through its 6 O, Pa shares edges with 4 Na, and corners with 5 Pa (Pa–O–Pa 180°). That count leaves out Rb.", "The magnetic order is undecided, since no order with opposed spins was tried.", "Its Fermi level lies about 0.4 eV below a gap of about 3.3 eV, with 1 hole between them for every 12 atoms.", "Its states at the Fermi level have no value with spin–orbit coupling, since the ground state and the further runs with it and without it don't all have the same net moment, which may or may not be the coupling's doing.", "The moments vanish in a run with spin–orbit coupling, so the magnetic order that is given may exist only without it."]}, "run_times": {"relaxation_and_ground_state": ["The learned potential PET-MAD, first guess at the structure, which DFT may not use (12 atoms): 11 s on 4 vCPUs (AMD EPYC).", "r²SCAN single point, 5 runs (12 atoms): from 5 s (144 k-points, light settings) to 9 s (512 k-points) on 4 vCPUs (AMD EPYC), summing to 34 s.", "r²SCAN single point (12 atoms, 512 k-points, spin-polarised): 14 s on 16 vCPUs (Intel Xeon).", "r²SCAN relaxation, 2 runs (12 atoms, 243 k-points): 11 s (5 steps) and 18 s (spin-polarised, 6 steps) on 16 vCPUs (Intel Xeon).", "r²SCAN single point with band energies, 2 runs (12 atoms, 512 k-points, spin-polarised): 16 s (bands at 127 k-points) and 17 s (bands at 15 k-points) on 16 vCPUs (Intel Xeon).", "r²SCAN single point with density of states (12 atoms, 147 k-points, 1,176-point k-mesh for the density of states, spin-polarised): 17 s on 16 vCPUs (Intel Xeon).", "r²SCAN+SOC single point with density of states, 2 runs (12 atoms, 147 k-points, 1,176-point k-mesh for the density of states): 29 to 39 s each on 16 vCPUs (Intel Xeon).", "r²SCAN+SOC single point with density of states (12 atoms, 147 k-points, 1,176-point k-mesh for the density of states): 4.0 min on 16 vCPUs (Intel Xeon).", "Together these used 1.8 vCPU-hours."]}}